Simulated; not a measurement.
{"formula": "Ca2FeMoO6", "space_group": "C2/m", "property": "magnetic ordering temperature, exchange couplings and magnons", "method": {"name": "r²SCAN+U (U = 2.5 eV on Fe and 2.7 eV on Mo) fit to collinear orders' energies, with a classical Monte Carlo", "program": "The DFT code and UppASD 6.0.2", "known_error": "On oxides and fluorides with a U it was mostly too low, and came within a quarter of the measured ordering temperature for 7 of 9 in our first test but only 1 of 11 in a second, where it gave 0.1 to 2 times the measured one, and it was far too high for a ferromagnetic iodide."}, "notes": ["The couplings are from the energies of collinear orders, with the relaxed crystal held. 18 runs were made, in cells of up to 40 atoms. The k-meshes have 45 to 96 points.", "The magnons are from linear spin-wave theory without anisotropy.", "The Curie–Weiss temperature is much rougher than an ordering temperature, and can have the wrong sign where couplings compete.", "A coupling's neighbours are the number of such pairs that an atom of its first site has, on average.", "With the same couplings, quantum spins S would have mean-field and Curie–Weiss temperatures (S + 1)/S times as large as these classical ones.", "With a U the couplings and magnons may still be too strong. Classical spins order too low, which can hide that in the temperature.", "The remaining notes are on the crystal's structure and ground state.", "In our tests on oxides, the gap in r²SCAN with a U missed measured ones by 0.5 eV on average, and was about as often too wide as too narrow.", "r²SCAN+U can choose the wrong magnetic order, or give one to a crystal that really has none."], "caution": "Some of these results are doubtful; see the notes after them.", "structure": {"cell": {"a": 9.428, "b": 5.53, "c": 5.549, "beta": 125.66}, "sites": [["Ca", "4i", 0.2503, 0, 0.7317], ["Fe", "2a", 0, 0, 0], ["Mo", "2d", 0, 0.5, 0.5], ["O", "4i", 0.2596, 0, 0.1582], ["O", "8j", 0.056, 0.2589, 0.3207]], "relaxed_in": "r²SCAN+U (U = 2.5 eV on Fe and 2.7 eV on Mo)", "starting_structure": "a calculated one from the Alexandria database"}, "values": {"neel_temperature_K": 16, "mean_field_temperature_K": 25, "curie_weiss_temperature_K": -69, "model_keeps_the_order": true, "magnon_bandwidth_meV": 6.1, "fastest_magnon_speed_km_per_s": 4.2, "slowest_magnon_speed_km_per_s": 1.8, "mean_spins_with_what_they_induce_μB": {"Fe": 4.0}, "chief_couplings": [{"pair": "Fe–Fe", "distance_Å": 5.46, "neighbours": 4, "spins": "parallel", "J_meV": -1.12}, {"pair": "Fe–Fe", "distance_Å": 5.49, "neighbours": 4, "spins": "opposed", "J_meV": -1.29}, {"pair": "Fe–Fe", "distance_Å": 5.53, "neighbours": 2, "spins": "parallel", "J_meV": -0.65}, {"pair": "Fe–Fe", "distance_Å": 5.55, "neighbours": 2, "spins": "opposed", "J_meV": -0.52}, {"pair": "Fe–Fe", "distance_Å": 7.66, "neighbours": 2, "spins": "opposed", "J_meV": -1.32}, {"pair": "Fe–Fe", "distance_Å": 7.83, "neighbours": 4, "spins": "opposed", "J_meV": -0.83}]}, "ground_state": {"method": "r²SCAN+U", "program": "dft", "energy_above_hull_meV_per_atom": 42, "magnetic_order": "antiferromagnetic"}, "notes_on_the_results": {"notes": ["They are fitted to E = −Σ J e·e over pairs of unit vectors, so a positive J favours parallel spins. There are 6 couplings, out to 7.8 Å, which take in those of longer bonds. The fit misses the energies by 0.03 meV per spin, where those energies span 12 meV per spin.", "All of one atom's couplings add up to: Fe +6.39 meV. In such a sum each counts as positive where it favours this order. In the model, parallel spins lie 12 meV per spin above this order, with the structure held.", "In the model this order is stable against every small turn, so no spiral, canting or other order lies lower.", "Couplings that oppose this order cancel 48% of those that favour it. The Monte Carlo's figure is sensitive to errors in that share.", "The remaining notes are on the crystal's structure and ground state.", "Another structure of this formula, a measured one (COD 4002219) in space group P2_1/c, lies 37 meV per atom below the crystal."]}, "run_times": {"this_property": ["r²SCAN+U single point, 18 runs (spin-polarised): from 9 s (20 atoms, 81 k-points) to 64 s (40 atoms, 54 k-points) on 16 vCPUs, summing to 7.6 min.", "UppASD, classical Heisenberg Monte Carlo temperature scan with the model's ground state and spin waves (2 spins and 18 couplings per cell, supercells of some thousands of spins): 20 s on 16 vCPUs (AMD EPYC).", "Together these used 2.1 vCPU-hours."]}}